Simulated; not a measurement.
{"formula": "LaAg2Sn", "space_group": "P6_3/mmc", "property": "electric field gradients and quadrupole couplings", "method": {"name": "r²SCAN", "program": "dft", "known_error": "In our tests on 74 crystals, 83 quadrupole couplings of various elements lay typically 10% from the measured ones, and within 25% four times in five, though small ones can be far off."}, "notes": ["The gradients are for atoms at rest. Vzz is the tensor's principal value of largest size. A coupling is the size of eQVzz/h, for the isotope's tabulated quadrupole moment Q (Stone, IAEA, INDC(NDS)-0833, 2021).", "Spin–orbit coupling is left out, which can move the gradients at and beside Sn. In our tests it moved some heavy elements' by next to nothing, and Bi's in Bi₂Se₃ by over half."], "caution": "Some of these results are doubtful; see the notes after them.", "structure": {"cell": {"a": 4.814, "c": 9.629}, "sites": [["La", "2c", "1/3", "2/3", 0.25], ["Ag", "4f", "1/3", "2/3", 0.5942], ["Sn", "2a", 0, 0, 0]], "relaxed_in": "r²SCAN", "starting_structure": "a calculated one from the Alexandria database"}, "values": {"sites": {"La": {"Vzz_1e21_V_per_m2": 2.54, "asymmetry": 0.0, "Vzz_axis": "along c (towards a neighbouring Ag)", "isotope": "139La", "quadrupole_coupling_size_MHz": 12.7, "highest_NQR_line_MHz": 2.72}, "Ag": {"Vzz_1e21_V_per_m2": 0.28, "asymmetry": 0.0}, "Sn": {"Vzz_1e21_V_per_m2": -5.24, "asymmetry": 0.0}}}, "ground_state": {"method": "r²SCAN", "program": "dft", "energy_above_hull_meV_per_atom": 107, "magnetic_order": "none"}, "notes_on_the_results": {"notes": ["At Ag and Sn, a coarser mesh of k-points may change the gradient by up to a quarter, or by 0.04 × 10²¹ V/m² where it is small."]}, "run_times": {"this_property": ["r²SCAN single point with electric field gradients (8 atoms, 2,601 k-points): 22 s on 16 vCPUs (Intel Xeon).", "r²SCAN single point with electric field gradients (8 atoms, 1,183 k-points): 49 s on 4 vCPUs (Intel Xeon).", "Together these used 9.1 vCPU-minutes."]}}